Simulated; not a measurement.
{"formula": "Sr6Y2Al4O15", "space_group": "C2", "property": "point defect", "of": {"defect": "O vacancy", "site": ["O", "4c", 0.0706, 0.6136, 0.6918]}, "method": {"name": "DD-RSH-CAM supercell at one k-point, with the atoms held where r²SCAN left them after a search in PBEsol, and corrected for its size", "program": "VASP 6.6.1, with our DFT code for the band gap and the permittivities, and pydefect 0.10.1 for the correction", "known_error": "Seven anion vacancies' levels were 0.2 eV from measured ones on average."}, "notes": ["In our tests on nine oxides of Zn, Cd or main-group metals, DD-RSH-CAM's gap was always wider than the measured one, by 0.7 eV on average. So this gap may be too wide, and levels may lie nearer one edge or both than is given.", "The remaining notes are on the crystal's structure and ground state.", "The gap in r²SCAN is typically 20 to 30% too narrow, by our tests."], "caution": "Some of these results are doubtful; see the notes after them.", "structure": {"cell": {"a": 17.58, "b": 5.733, "c": 7.697, "beta": 90.75}, "sites": [["Sr", "2a", 0, 0, 0], ["Sr", "2b", 0, 0.9351, 0.5], ["Sr", "4c", 0.1591, 0.5644, 0.9671], ["Sr", "4c", 0.1733, 0.5451, 0.5042], ["Y", "4c", 0.157, 0.0404, 0.2463], ["Al", "4c", 0.0131, 0.5004, 0.2267], ["Al", "4c", 0.1907, 0.0521, 0.7561], ["O", "2a", 0, 0.5037, 0], ["O", "4c", 0.0432, 0.2159, 0.272], ["O", "4c", 0.0706, 0.6136, 0.6918], ["O", "4c", 0.0883, 0.7039, 0.2589], ["O", "4c", 0.1371, 0.0324, 0.9481], ["O", "4c", 0.1592, 0.0398, 0.5372], ["O", "4c", 0.2399, 0.3199, 0.7667], ["O", "4c", 0.2393, 0.3293, 0.2269]], "relaxed_in": "r²SCAN", "starting_structure": "a calculated one from the Materials Project"}, "values": {"host_band_gap_eV": 7.47, "stable_charges": [2, 1, 0], "further_charges_may_be_stable": true, "transition_levels": [{"charges": "+2/+1", "above_valence_band_eV": 4.16, "below_conduction_band_eV": 3.31}, {"charges": "+1/0", "above_valence_band_eV": 4.88, "below_conduction_band_eV": 2.59}]}, "ground_state": {"method": "r²SCAN", "program": "our DFT code", "energy_above_hull_meV_per_atom": 0, "magnetic_order": "none"}, "notes_on_the_results": {"notes": ["From another starting structure this defect rearranged the whole cell, so a lower form exists, its energies are upper limits, and its levels may be wrong.", "Charges from +2 to 0 were calculated, in a supercell of 81 atoms whose images lie 9.6 Å apart. There, at one k-point, VASP relaxed seven defect structures with PBEsol, and then, with r²SCAN, the best at each charge that the defect held. A relaxation stops, often at its first step in the second functional, once it is predicted to gain under 4 meV more in the first or 8 meV in the second, and that gain is counted. One that runs out of steps may have up to 50 meV left. The size correction (after Kumagai and Oba) uses a static permittivity of 12 to 21 by axis. Of two sites it is on the one that is lowest at a charge of +2, by 0.49 eV in PBEsol. Its other charges were started only there, and on another site its levels may differ. Of the eight sites that O has, only three were calculated.", "VASP then ran DD-RSH-CAM on three of the defect's structures and on the perfect cell, with the atoms held. Those are the states that were stable in r²SCAN or might become so, and the hybrid hasn't tested any other charge. The valence-band top is the perfect cell's highest level, moved by r²SCAN's step from its k-point to the true top, and the gap of 7.5 eV is DD-RSH-CAM's by our DFT code. DD-RSH-CAM's share of exact exchange falls from 100% at short range to 31% at long range, which is the inverse of the crystal's electronic permittivity, and is half way between at 0.3 Å.", "As the Fermi level rises through the gap, the defect's charge goes from +2 to +1, then 0. (+2/+1) lies 4.16 eV above the valence-band top and 3.31 eV below the conduction-band bottom. (+1/0) lies 4.88 eV above the valence-band top and 2.59 eV below the conduction-band bottom. No negative state was found to be stable in the gap.", "Counting from the valence-band top, the study from r²SCAN's energies, in HSE06's gap of 5.7 eV, has (+2/+1) at 2.86 eV; (+1/0) at 3.74 eV. That puts (+2/+1) 2.86 eV and (+1/0) 1.98 eV below HSE06's conduction-band bottom.", "At a charge of +2, its nearest Al (at first 1.73 Å away) moves about 0.25 Å outwards. At a charge of +1, with one unpaired electron and 33% of the atoms' spin on one Al, its nearest Al (at first 1.73 Å away) moves about 0.05 Å inwards. At a charge of 0, its nearest Al (at first 1.73 Å away) moves about 0.15 Å inwards.", "At a charge of +1, DD-RSH-CAM leaves a force of 0.7 eV/Å, net of any in the perfect cell, on an atom, so that state might gain up to some tenths of an eV by relaxing.", "It didn't settle on every site, so a lower one may have been missed. No run was made at a negative charge, since the search stops where PBEsol shows no level of the defect's own for more electrons, so such a state isn't ruled out."]}, "run_times": {"this_property": ["Our DFT code, r²SCAN DFPT permittivity and Born charges with their ground state (27 atoms, 24 k-points, 48-point k-mesh for the field's response in a reduced basis): 88 s on one H100 GPU.", "Our DFT code, RPA@r²SCAN dielectric matrix at one q-point with its ground state (27 atoms, 3 k-points, 1,618 empty bands, 150 eV screening cutoff): 2.8 min on 16 vCPUs (AMD EPYC).", "Our DFT code, DD-RSH-CAM single point (27 atoms, 15 k-points): 86 s on 16 vCPUs (Intel Xeon).", "Our DFT code, DD-RSH-CAM's screened stand-in single point with band energies (27 atoms, 15 k-points, bands at 3 k-points): 2.6 min on 16 vCPUs (Intel Xeon).", "Our DFT code, r²SCAN single point (27 atoms, 24 k-points): 18 s on 4 vCPUs (Intel Xeon).", "Our DFT code, HSE06 single point with band energies (27 atoms, 15 k-points, bands at 3 k-points): 6.9 min on 16 vCPUs (Intel Xeon).", "Our DFT code, r²SCAN single point with band energies (27 atoms, 50 k-points, bands at 4 k-points): 35 s on 16 vCPUs (Intel Xeon).", "Our DFT code, r²SCAN DFPT Γ-point phonons, permittivity and Born charges with their ground state (27 atoms, 24 k-points, 48-point k-mesh for the field's response in a reduced basis): 33 min on 16 vCPUs (Intel Xeon).", "pydefect, finite-size charge corrections, 10 runs: 2 to 4 s each on 4 vCPUs, summing to 28 s.", "Its runs, timed or not, include those on the perfect crystal, and the semilocal search for the defect's structures."]}}